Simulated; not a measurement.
{"formula": "ScRhAuZn", "space_group": "I-4m2", "property": "relaxed structure and formation energy", "method": {"name": "r²SCAN", "program": "our DFT code", "known_error": "On alloys and other crystals with few anions or none in our tests, it missed measured formation enthalpies by 0.05 eV per atom and volumes by 1.5% on average. Its competing phases and elements may have used any of our builds. Put on one zero, their energies agreed within 0.13 meV per atom in nine of ten, but about one magnetic run in fifty ended in another state."}, "notes": ["A learned potential took the relaxation's first steps, and DFT finished it. No distortion of lower symmetry was looked for, except any that an order of spins or orbitals brings, so the crystal may be unstable against one.", "The values with spin–orbit coupling rest on a further run, with no atom moved. All the others leave it out. In our tests on six compounds, our DFT code and VASP differed by 0.01 eV per atom on average in the coupling's effect on the formation energy.", "The hull is built from a list of measured and predicted phases of these elements, in the same method. Most of those were relaxed by a learned potential and then loosely by DFT, which in a few left the potential's cell as it was.", "In our tests the cohesive energies of 22 transition metals missed by 0.4 eV per atom on average, and a compound carries its elements' errors in proportion.", "The states at the Fermi level are averaged over about 0.1 eV.", "The formation energy is relative to hcp Sc (ferromagnetic in r²SCAN, unlike the real metal; the moments lower that metal by about 40 meV per Sc atom), fcc Rh, fcc Au and hcp Zn.", "Our list of phases has no other structure of this formula, so none was compared."], "values": {"formation_energy_eV_per_atom": -0.707, "energy_above_hull_meV_per_atom": 69, "cohesive_energy_eV_per_atom": 4.3, "band_gap_eV": 0.0, "states_at_fermi_level_per_eV_per_atom": 0.32, "unenhanced_sommerfeld_coefficient_mJ_per_K2_per_mol_of_atoms": 0.75, "density_g_per_cm3": 10.75, "volume_Å3_per_atom": 15.85, "magnetic_order": "none", "formation_energy_with_spin_orbit_eV_per_atom": -0.722, "band_gap_with_spin_orbit_eV": 0.0, "states_at_fermi_level_with_spin_orbit_per_eV_per_atom": 0.32, "dimensions_of_bonding": 3, "is_polar": false, "nearest_neighbours_Å": {"Rh–Zn": 2.78, "Sc–Au": 2.78, "Sc–Rh": 2.78}, "neighbours": {"Sc": "4 Rh at 2.78 Å, 4 Au at 2.78 Å and 4 Zn at 2.91 Å [cuboctahedron]", "Rh": "4 Sc at 2.78 Å, 4 Zn at 2.78 Å and 4 Au at 2.91 Å [cuboctahedron]", "Au": "4 Sc at 2.78 Å, 4 Zn at 2.78 Å and 4 Rh at 2.91 Å [cuboctahedron]", "Zn": "4 Rh at 2.78 Å, 4 Au at 2.78 Å and 4 Sc at 2.91 Å [cuboctahedron]"}, "lowest_mixture_of_other_formulas": [{"formula": "ScAu2", "space_group": "I4/mmm", "share_of_atoms": 0.375, "formation_energy_eV_per_atom": -0.874, "structure_is_from": "the Materials Project"}, {"formula": "Sc2Rh3Zn", "space_group": "P-3m1", "share_of_atoms": 0.355, "formation_energy_eV_per_atom": -0.936, "structure_is_from": "Alexandria"}, {"formula": "Rh2Zn5", "space_group": "Pbam", "share_of_atoms": 0.23, "formation_energy_eV_per_atom": -0.411, "structure_is_by_analogy": true}, {"formula": "ScRhZn4", "space_group": "F-43m", "share_of_atoms": 0.04, "formation_energy_eV_per_atom": -0.537, "structure_is_from": "Alexandria"}], "energy_above_that_mixture_meV_per_atom": 69}, "structure": {"cell": {"a": 4.115, "c": 7.485}, "sites": [["Sc", "2a", 0, 0, 0], ["Rh", "2c", 0, 0.5, 0.25], ["Au", "2d", 0, 0.5, 0.75], ["Zn", "2b", 0, 0, 0.5]], "relaxed_in": "r²SCAN", "before_relaxation": {"source": "a calculated one from the Alexandria database", "space_group": "I-4m2", "cell": {"a": 4.156, "c": 7.544}, "sites": [["Sc", "2a", 0, 0, 0], ["Rh", "2c", 0, 0.5, 0.25], ["Au", "2d", 0, 0.5, 0.75], ["Zn", "2b", 0, 0, 0.5]]}}, "notes_on_the_results": {"notes": ["No lower state came from starting with parallel or opposed spins."]}, "run_times": {"relaxation_and_ground_state": ["The learned potential PET-MAD, first guess at the structure, which DFT may not use (4 atoms): 11 s on 4 vCPUs (AMD EPYC).", "Our DFT code, r²SCAN single point, 7 runs: from 7 s (4 atoms, 600 k-points, light settings) to 25 s (8 atoms, 300 k-points, spin-polarised, light settings) on 4 vCPUs (AMD EPYC), summing to 88 s.", "Our DFT code, r²SCAN single point (8 atoms, 300 k-points, spin-polarised, light settings): 22 s on 16 vCPUs (AMD EPYC).", "Our DFT code, r²SCAN relaxation (4 atoms, 600 k-points, 4 steps): 10 s on 4 vCPUs (AMD EPYC).", "Our DFT code, r²SCAN relaxation (4 atoms, 3,456 k-points, 6 steps): 13 s on 16 vCPUs (AMD EPYC).", "Our DFT code, r²SCAN single point with band energies (4 atoms, 800 k-points, bands at 301 k-points): 17 s on 4 vCPUs (AMD EPYC).", "Our DFT code, r²SCAN single point with density of states (4 atoms, 14×14×14 k-mesh): 21 s on 4 vCPUs (AMD EPYC).", "Our DFT code, r²SCAN+SOC single point with density of states (4 atoms, 14×14×14 k-mesh): 19 s on 16 vCPUs (AMD EPYC).", "Together these used 24 vCPU-minutes."]}}